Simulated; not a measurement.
{"formula": "Ti4Ru5Ge", "space_group": "P4/mmm", "property": "Mössbauer parameters", "of": {"nucleus": "99Ru"}, "method": {"name": "r²SCAN", "program": "dft", "known_error": "In our tests its isomer shifts missed 11 measured ones by 0.06 mm/s on average, of a range of 1.9."}, "notes": ["The parameters are for atoms at rest. Velocities are for the γ ray of 89.4 keV. The coupling is eQVzz, for the excited level's tabulated quadrupole moment Q of +231 mb (Stone, IAEA, INDC(NDS)-0833, 2021). A site's number counts its element's sites in the structure's order.", "The isomer shift is against Ru metal, from the density at the nucleus by a straight line that is fitted to the measured shifts of 11 sites. Four of those are complex ions, which we calculated in salts of our own choice. We haven't compared this nucleus's calculated couplings with measured ones."], "structure": {"cell": {"a": 3.062, "c": 15.163}, "sites": [["Ti", "2g", 0, 0, 0.1009], ["Ti", "2g", 0, 0, 0.3033], ["Ru", "1c", 0.5, 0.5, 0], ["Ru", "2h", 0.5, 0.5, 0.2024], ["Ru", "2h", 0.5, 0.5, 0.404], ["Ge", "1b", 0, 0, 0.5]], "relaxed_in": "r²SCAN", "starting_structure": "a calculated one from the Alexandria database"}, "values": {"sites": {"Ru1": {"isomer_shift_mm_per_s": 0.03, "quadrupole_coupling_mm_per_s": -0.03, "Vzz_1e21_V_per_m2": -0.35, "asymmetry": 0, "Vzz_axis": "along c"}, "Ru2": {"isomer_shift_mm_per_s": 0.03, "quadrupole_coupling_mm_per_s": -0.02, "Vzz_1e21_V_per_m2": -0.23, "asymmetry": 0, "Vzz_axis": "along c"}, "Ru3": {"isomer_shift_mm_per_s": -0.36, "quadrupole_coupling_mm_per_s": -0.67, "Vzz_1e21_V_per_m2": -8.64, "asymmetry": 0, "Vzz_axis": "along c (towards a neighbouring Ru)"}}, "mean_isomer_shift_mm_per_s": -0.12}, "ground_state": {"method": "r²SCAN", "program": "dft", "energy_above_hull_meV_per_atom": 67, "magnetic_order": "none"}, "notes_on_the_results": {"notes": ["By Löwdin's projections, Ru1's d orbitals hold 7.42 electrons, and dxy + dx²−y² − (dxz + dyz)/2 − dz² is +0.01, with z along the axis of Vzz; Ru2's d orbitals hold 7.40 electrons, and dxy + dx²−y² − (dxz + dyz)/2 − dz² is +0.01, with z along the axis of Vzz; Ru3's d orbitals hold 7.50 electrons, and dxy + dx²−y² − (dxz + dyz)/2 − dz² is −0.10, with z along the axis of Vzz. These counts move charge from anions to cations, so they compare only between sites with like neighbours, and to about 0.03 electron. A positive imbalance makes Vzz more positive, but uneven p orbitals, which aren't counted, often outweigh it."]}, "run_times": {"this_property": ["r²SCAN single point with electric field gradients (10 atoms, 2,888 k-points): 14 s on 16 vCPUs (AMD EPYC).", "r²SCAN single point with electric field gradients (10 atoms, 1,350 k-points): 27 s on 4 vCPUs (Intel Xeon).", "r²SCAN single point (10 atoms, 676 k-points): 25 s on 4 vCPUs (AMD EPYC).", "Together these used 7.2 vCPU-minutes."]}}